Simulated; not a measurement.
{"formula": "BaSe", "space_group": "Fm-3m", "property": "the gap and the moments in a hybrid functional", "method": {"name": "a hybrid functional, starting from the crystal as relaxed in r²SCAN+rVV10", "program": "dft", "settings": {"hybrid": "r2SCANh"}, "run_in": "r²SCANh", "as_run": ["The DFT code calculated the crystal as relaxed in r²SCAN+rVV10, with no atom moved, in r²SCANh, which has 10% exact exchange at every range, with the rest of exchange and correlation from r²SCAN."], "in_general": "Bands and any moments are made self-consistent in the hybrid from the ground state's magnetic order, with atoms held and without spin–orbit coupling. The less a crystal screens, the more exact exchange it needs. In our tests against 125 nonmagnetic solids' measured gaps, HSE06 was mostly nearer where PBE0 gave under 5 eV, which averaged 0.5 too wide. PBE0 was nearer above. Beyond 6.5 eV both fell short. The DFT code gives the levels and the moments, and our own scripts find the band edges among them."}, "notes": ["The DFT code calculated the crystal as relaxed in r²SCAN+rVV10, with no atom moved, in r²SCANh, which has 10% exact exchange at every range, with the rest of exchange and correlation from r²SCAN."], "structure": {"cell": {"a": 6.608}, "sites": [["Ba", "4a", 0, 0, 0], ["Se", "4b", 0.5, 0.5, 0.5]], "relaxed_in": "r²SCAN+rVV10", "starting_structure": "a measured one from the Crystallography Open Database"}, "values": {"band_gap_by_r²SCANh_in_eV": 2.89}, "notes_on_the_results": {"notes": ["Band gap (r²SCANh): 2.89 eV, indirect, from Γ to X. The least direct gap is 3.11 eV, at X. r²SCAN+rVV10's own gap is 2.31 eV, and its least direct gap is 2.51 eV."]}, "run_times": {"this_calculation": ["r²SCANh single point with band energies (2 atoms, 5×5×5 k-mesh, bands at 2 k-points): 6 s on 16 vCPUs (Intel Xeon)."]}}